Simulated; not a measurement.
{"material": "NiGa on 6H-SiC(000-1)", "family": "contacts to silicon carbide", "design": {"semiconductor": "6H-SiC", "face": "(000-1)", "contact": "NiGa"}, "name": "NiGa on 6H-SiC(000-1)", "semiconductor": "6H-SiC", "semiconductor_face": "(000-1)", "contact": "NiGa", "contact_structure": "CsCl type", "contact_space_group": "Pm-3m", "spin": "none, so any magnetic order is left out", "terminating_element": null, "segregated_element": null, "method": "Periodic cells of alternating semiconductor and contact, each with two interfaces and its own orientation of the contact, which takes the strain. The learned potential PET-MAD chose each cell's endings and arrangement. Our DFT code then relaxed all but the semiconductor's middle in r²SCAN (PAW, 480 eV). A barrier joins r²SCAN's Fermi level to the bulk's HSE06 band edges through the electrostatic potential in that middle, with spin–orbit coupling in the valence edge. It is the named face's, and the interface energy is the mean of that face's and the opposite one's. The interface energy is against the bulk semiconductor and the strained contact, whose strain energy is the learned potential's, at the chemical potentials given, which are in the middle of any range that is left free, and against the pure element for any added atoms. That with no reservoir has each cell at the potentials that favour it least, of those that the two crystals allow. A relaxation has settled once its forces are under 0.12 eV/Å and the next step promises under 0.03 eV, or once they are under 0.35 eV/Å and two steps have gained under 0.03 eV.", "check_against_measurements": {"summary": "This method failed its comparison with measurements on such contacts. Against 8 published barriers of cleanly laid or reacted contacts on bare 6H-SiC, it was 0.39 eV off (root mean square), and 0.18 eV too high on average. Seven more, on oxygen-covered 3C-SiC, were 0.71 eV too low. Over all 15, the difference between two contacts was 0.51 eV off, which is worse than the 0.41 eV of predicting none, and had the right sign in only 12 of 23 pairs that differ by 0.2 eV or more. Most compounds, and interface energies, are unchecked. The calculated gaps are 0.11 to 0.14 eV under the measured ones in Hara's thesis (Kyoto University). So these values are this method's, and aren't known to be a real contact's.", "properties": {}}, "notes": ["with one cell, the barrier is that of the arrangement found, and another search could give a different one", "on this polar face the barrier is rough, as the potential's slope in the semiconductor's middle is followed in a straight line to the face", "every interface is clean and at 0 K; the search lets the outer 3 to 4 Å of each crystal mix, which for a reactive metal can take up most or all of the contact, as that may be only 11 Å thick", "the search is short and can miss the lowest arrangement, and the barriers have no image lowering or band bending", "the k-mesh is shifted to leave out the zone's centre, so states at a band's very edge aren't sampled; a negative barrier means that the Fermi level lies in the band, and its size is rough", "VASP supplied the band edges' small steps from the k-mesh to the true extrema, and the spin–orbit shift", "the search could add or remove outer atoms, so the element that meets the contact needn't be the one that usually ends this face"], "electron_barrier_eV": 1.63, "hole_barrier_eV": 1.28, "hse06_band_gap_eV": 2.91, "interface_energy_J_per_m2": 1.82, "interface_energy_with_no_reservoir_J_per_m2": 2.47, "values_are": "means over the cells", "cells_without_a_result": 0, "barrier_standard_error_eV": 0.27, "barrier_standard_error_is": "from the 0.27 eV by which such a contact's cells usually scatter", "chemical_potentials_against_the_elements_eV": {"Si": -0.36, "C": -0.36, "Ni": -0.36, "Ga": -0.36}, "cells": [{"contact_face": "(111)", "contact_strains_percent": [-0.0, -0.0], "area_angstrom2": 57.4, "formula": "C56Ga28Ni34Si63", "electron_barrier_eV": 1.63, "hole_barrier_eV": 1.28, "interface_energy_J_per_m2": 1.82, "rough_electron_barrier_at_the_opposite_face_eV": 1.08, "k_mesh": [4, 4, 1], "largest_force_eV_per_angstrom": 0.095, "relaxation_settled": true, "thickest_mixed_layer_angstrom": 0.8, "contact_atoms": 62, "contact_atoms_over_3.6_angstrom_from_the_semiconductors": 40, "structure_from_the_learned_potential": {"lattice_angstrom": [[6.153, 5.329, 0.0], [-7.692, 2.664, 0.0], [3.286, 0.756, 35.309]], "species": ["Ga", "Ga", "Ga", "Ga", "Ni", "Ni", "Ni", "Ni", "Ga", "Ga", "Ga", "Ga", "Ni", "Ni", "Ni", "Ni", "Ni", "Si", "Si", "Si", "Si", "Si", "Si", "Si", "C", "C", "C", "C", "C", "C", "C", "Si", "Si", "Si", "Si", "Si", "Si", "Si", "C", "C", "C", "C", "C", "C", "C", "Si", "Si", "Si", "Si", "Si", "Si", "Si", "C", "C", "C", "C", "C", "C", "C", "Si", "Si", "Si", "Si", "Si", "Si", "Si", "C", "C", "C", "C", "C", "C", "C", "Si", "Si", "Si", "Si", "Si", "Si", "Si", "C", "C", "C", "C", "C", "C", "C", "Si", "Si", "Si", "Si", "Si", "Si", "Si", "C", "C", "C", "C", "C", "C", "C", "Si", "Si", "Si", "Si", "Si", "Si", "Si", "C", "C", "C", "C", "C", "C", "C", "Si", "Si", "Si", "Si", "Si", "Si", "Si", "C", "C", "C", "C", "C", "C", "C", "Si", "Si", "Si", "Si", "Si", "Si", "Ni", "Si", "Ni", "Ni", "Ni", "Ni", "Ga", "Ga", "Ga", "Ga", "Ni", "Ni", "Ni", "Ni", "Ga", "Ga", "Ga", "Ga", "Ni", "Ni", "Ni", "Ni", "Ga", "Ga", "Ga", "Ga", "Ni", "Ni", "Ni", "Ni", "Ga", "Ga", "Ga", "Ga", "Ni", "Ni", "Ni", "Ni", "Ga", "Ga", "Ga", "Ga", "Ni", "Ni", "Ni", "Ni"], "cartesian_positions_angstrom": [[0.015, 7.109, -14.993], [0.76, 3.122, -14.804], [-3.068, 4.423, -14.792], [3.872, 5.782, -14.793], [3.08, 3.551, -14.145], [-0.771, 4.903, -13.943], [0.026, 0.893, -13.942], [-3.845, 2.206, -13.935], [-1.529, 2.669, -13.057], [-5.37, 4.034, -12.97], [1.576, 5.307, -12.97], [-2.335, 6.652, -12.966], [0.007, 7.105, -12.715], [0.675, 3.063, -12.365], [-2.977, 4.377, -12.36], [3.866, 5.891, -12.362], [3.085, 3.556, -11.772], [0.0, 7.107, -10.484], [0.05, 1.829, -10.44], [-3.059, 1.709, -10.439], [-1.606, 4.462, -10.436], [1.505, 4.425, -10.361], [-4.585, 4.421, -10.36], [4.619, 4.481, -10.358], [-1.482, 0.921, -9.77], [-0.054, 3.59, -9.769], [-3.081, 3.491, -9.77], [1.533, 6.209, -9.782], [-6.144, 3.556, -9.782], [-1.544, 6.229, -9.78], [3.076, 3.555, -9.706], [-6.154, 3.555, -7.883], [1.539, 6.219, -7.884], [-1.538, 6.218, -7.882], [-1.524, 0.899, -7.862], [-0.013, 3.562, -7.862], [-3.076, 3.538, -7.863], [3.078, 3.554, -7.842], [-1.533, 7.994, -7.256], [-4.619, 2.662, -7.257], [-1.538, 2.666, -7.243], [-0.001, 5.336, -7.256], [3.084, 5.338, -7.255], [1.529, 2.668, -7.255], [-3.073, 5.321, -7.254], [-4.616, 2.664, -5.354], [-3.073, 5.327, -5.351], [-1.537, 2.666, -5.344], [0.001, 5.332, -5.354], [0.003, -0.0, -5.353], [1.536, 2.665, -5.351], [3.079, 5.334, -5.352], [-6.153, 3.553, -4.724], [3.078, 3.553, -4.727], [-3.078, 3.552, -4.722], [-1.537, 6.218, -4.723], [-1.536, 0.888, -4.722], [0.0, 3.556, -4.722], [1.539, 6.218, -4.724], [-6.153, 3.553, -2.831], [3.077, 3.553, -2.831], [-3.077, 3.553, -2.831], [-1.538, 6.217, -2.831], [-1.538, 0.888, -2.831], [0.0, 3.553, -2.831], [1.538, 6.217, -2.831], [0.0, 1.776, -2.204], [1.538, 4.441, -2.204], [-4.615, 4.441, -2.204], [4.615, 4.441, -2.204], [-3.077, 1.776, -2.204], [-1.538, 4.441, -2.204], [0.0, 7.105, -2.204], [0.0, 1.776, -0.317], [1.538, 4.441, -0.317], [-4.615, 4.441, -0.317], [4.615, 4.441, -0.317], [-3.077, 1.776, -0.317], [-1.538, 4.441, -0.317], [0.0, 7.105, -0.317], [-4.615, 2.664, 0.307], [-3.077, 5.329, 0.307], [-1.538, 2.664, 0.307], [0.0, 5.329, 0.307], [0.0, 0.0, 0.307], [1.538, 2.664, 0.307], [3.077, 5.329, 0.307], [-4.615, 2.664, 2.2], [-3.077, 5.329, 2.2], [-1.538, 2.664, 2.2], [0.0, 5.329, 2.2], [0.0, 0.0, 2.2], [1.538, 2.664, 2.2], [3.077, 5.329, 2.2], [0.0, 1.776, 2.831], [1.538, 4.441, 2.831], [-4.615, 4.441, 2.831], [4.615, 4.441, 2.831], [-3.077, 1.776, 2.831], [-1.538, 4.441, 2.831], [0.0, 7.105, 2.831], [0.008, 1.778, 4.707], [1.544, 4.444, 4.723], [-4.609, 4.435, 4.732], [4.612, 4.432, 4.713], [-3.085, 1.791, 4.719], [-1.544, 4.426, 4.733], [-0.001, 7.102, 4.719], [-6.153, 3.552, 5.332], [3.078, 3.547, 5.368], [-3.081, 3.554, 5.41], [-1.543, 6.202, 5.343], [-1.543, 0.892, 5.292], [0.013, 3.55, 5.352], [1.539, 6.22, 5.345], [-1.541, 0.892, 7.147], [-1.549, 6.201, 7.227], [0.03, 3.545, 7.24], [-6.138, 3.528, 7.224], [1.54, 6.259, 7.242], [3.08, 3.544, 7.268], [-3.107, 3.543, 7.369], [6.119, 5.319, 7.75], [3.085, 5.354, 7.816], [-1.497, 2.647, 7.833], [0.012, 5.328, 7.837], [-4.661, 2.652, 7.917], [1.549, 2.64, 7.902], [-3.066, 5.349, 7.961], [-0.067, 0.173, 9.608], [3.368, 5.25, 9.656], [-1.21, 2.404, 9.671], [0.154, 5.551, 9.686], [1.47, 2.232, 9.799], [-3.192, 5.803, 9.849], [-5.407, 2.548, 9.876], [-3.291, 2.422, 10.698], [0.058, 3.728, 10.979], [-1.302, 6.523, 11.086], [1.843, 5.763, 11.166], [-4.407, 4.444, 11.254], [-2.072, 4.499, 12.082], [1.999, 3.555, 12.219], [-1.238, 0.658, 12.175], [-5.452, 2.268, 12.259], [-3.01, 2.381, 12.97], [4.269, 3.727, 13.014], [0.166, 5.246, 13.053], [1.0, 1.438, 13.115], [-0.607, 3.013, 13.734], [2.553, 5.56, 13.798], [-4.372, 4.309, 13.863], [-1.291, 7.028, 13.854], [-1.307, 0.786, 14.65], [-5.144, 2.065, 14.698], [1.742, 3.434, 14.759], [-2.052, 4.762, 14.683], [0.987, 1.221, 15.53], [-2.853, 2.53, 15.463], [4.092, 3.868, 15.487], [0.22, 5.204, 15.519], [2.537, 5.61, 16.334], [-1.293, 7.008, 16.359], [-0.586, 3.004, 16.337], [-4.386, 4.31, 16.362], [-1.313, 0.762, 17.171], [-5.152, 2.082, 17.192], [1.748, 3.416, 17.196], [-2.084, 4.782, 17.184], [0.228, 5.186, 18.016], [4.046, 3.874, 17.987], [-2.847, 2.541, 17.917], [0.996, 1.208, 18.013], [2.535, 5.644, 18.85], [-1.319, 6.977, 18.799], [-0.553, 2.982, 18.852], [-4.394, 4.308, 18.857], [-2.097, 4.781, 19.71], [1.753, 3.42, 19.681], [-5.175, 2.067, 19.718], [-1.294, 0.757, 19.706]]}, "structure_relaxed_in_r2scan": {"lattice_angstrom": [[6.153, 5.329, 0.0], [-7.692, 2.664, 0.0], [3.291, 0.809, 35.318]], "species": ["Ga", "Ga", "Ga", "Ga", "Ni", "Ni", "Ni", "Ni", "Ga", "Ga", "Ga", "Ga", "Ni", "Ni", "Ni", "Ni", "Ni", "Si", "Si", "Si", "Si", "Si", "Si", "Si", "C", "C", "C", "C", "C", "C", "C", "Si", "Si", "Si", "Si", "Si", "Si", "Si", "C", "C", "C", "C", "C", "C", "C", "Si", "Si", "Si", "Si", "Si", "Si", "Si", "C", "C", "C", "C", "C", "C", "C", "Si", "Si", "Si", "Si", "Si", "Si", "Si", "C", "C", "C", "C", "C", "C", "C", "Si", "Si", "Si", "Si", "Si", "Si", "Si", "C", "C", "C", "C", "C", "C", "C", "Si", "Si", "Si", "Si", "Si", "Si", "Si", "C", "C", "C", "C", "C", "C", "C", "Si", "Si", "Si", "Si", "Si", "Si", "Si", "C", "C", "C", "C", "C", "C", "C", "Si", "Si", "Si", "Si", "Si", "Si", "Si", "C", "C", "C", "C", "C", "C", "C", "Si", "Si", "Si", "Si", "Si", "Si", "Ni", "Si", "Ni", "Ni", "Ni", "Ni", "Ga", "Ga", "Ga", "Ga", "Ni", "Ni", "Ni", "Ni", "Ga", "Ga", "Ga", "Ga", "Ni", "Ni", "Ni", "Ni", "Ga", "Ga", "Ga", "Ga", "Ni", "Ni", "Ni", "Ni", "Ga", "Ga", "Ga", "Ga", "Ni", "Ni", "Ni", "Ni", "Ga", "Ga", "Ga", "Ga", "Ni", "Ni", "Ni", "Ni"], "cartesian_positions_angstrom": [[0.02, 7.071, -14.998], [0.745, 3.106, -14.841], [-3.07, 4.392, -14.822], [3.871, 5.754, -14.794], [3.063, 3.516, -14.156], [-0.782, 4.903, -13.956], [0.031, 0.882, -13.938], [-3.834, 2.185, -13.921], [-1.518, 2.67, -13.052], [-5.323, 4.012, -12.968], [1.554, 5.264, -12.989], [-2.353, 6.678, -12.961], [0.008, 7.102, -12.713], [0.707, 2.989, -12.398], [-2.936, 4.411, -12.372], [3.812, 5.916, -12.361], [3.087, 3.562, -11.747], [-0.002, 7.111, -10.486], [0.058, 1.846, -10.446], [-3.054, 1.711, -10.435], [-1.625, 4.468, -10.437], [1.501, 4.437, -10.353], [-4.584, 4.417, -10.349], [4.629, 4.487, -10.345], [-1.471, 0.928, -9.764], [-0.061, 3.602, -9.766], [-3.084, 3.488, -9.75], [1.537, 6.218, -9.777], [-6.147, 3.56, -9.777], [-1.542, 6.228, -9.771], [3.077, 3.559, -9.71], [-6.156, 3.556, -7.886], [1.539, 6.225, -7.885], [-1.536, 6.219, -7.882], [-1.517, 0.903, -7.866], [-0.019, 3.57, -7.868], [-3.08, 3.535, -7.86], [3.077, 3.557, -7.847], [-1.533, 7.993, -7.246], [-4.623, 2.666, -7.245], [-1.538, 2.669, -7.233], [0.002, 5.339, -7.247], [3.086, 5.341, -7.254], [1.527, 2.673, -7.254], [-3.075, 5.322, -7.25], [-4.618, 2.665, -5.352], [-3.075, 5.327, -5.353], [-1.538, 2.666, -5.344], [0.0, 5.333, -5.352], [0.002, 0.001, -5.352], [1.534, 2.667, -5.355], [3.079, 5.334, -5.354], [-6.154, 3.556, -4.721], [3.076, 3.555, -4.726], [-3.078, 3.553, -4.719], [-1.538, 6.219, -4.721], [-1.536, 0.889, -4.719], [-0.0, 3.556, -4.719], [1.539, 6.218, -4.721], [-6.153, 3.553, -2.831], [3.077, 3.553, -2.831], [-3.077, 3.553, -2.831], [-1.538, 6.217, -2.831], [-1.538, 0.888, -2.831], [0.0, 3.553, -2.831], [1.538, 6.217, -2.831], [0.0, 1.776, -2.204], [1.538, 4.441, -2.204], [-4.615, 4.441, -2.204], [4.615, 4.441, -2.204], [-3.077, 1.776, -2.204], [-1.538, 4.441, -2.204], [0.0, 7.105, -2.204], [0.0, 1.776, -0.317], [1.538, 4.441, -0.317], [-4.615, 4.441, -0.317], [4.615, 4.441, -0.317], [-3.077, 1.776, -0.317], [-1.538, 4.441, -0.317], [0.0, 7.105, -0.317], [-4.615, 2.664, 0.307], [-3.077, 5.329, 0.307], [-1.538, 2.664, 0.307], [0.0, 5.329, 0.307], [0.0, 0.0, 0.307], [1.538, 2.664, 0.307], [3.077, 5.329, 0.307], [-4.615, 2.664, 2.2], [-3.077, 5.329, 2.2], [-1.538, 2.664, 2.2], [0.0, 5.329, 2.2], [0.0, 0.0, 2.2], [1.538, 2.664, 2.2], [3.077, 5.329, 2.2], [0.0, 1.776, 2.831], [1.538, 4.441, 2.831], [-4.615, 4.441, 2.831], [4.615, 4.441, 2.831], [-3.077, 1.776, 2.831], [-1.538, 4.441, 2.831], [0.0, 7.105, 2.831], [0.008, 1.778, 4.709], [1.545, 4.441, 4.723], [-4.607, 4.433, 4.729], [4.616, 4.431, 4.715], [-3.086, 1.787, 4.72], [-1.54, 4.428, 4.734], [0.002, 7.102, 4.719], [-6.153, 3.554, 5.325], [3.081, 3.543, 5.359], [-3.076, 3.553, 5.398], [-1.537, 6.202, 5.341], [-1.543, 0.89, 5.291], [0.015, 3.549, 5.349], [1.54, 6.214, 5.339], [-1.538, 0.884, 7.143], [-1.539, 6.2, 7.228], [0.03, 3.542, 7.241], [-6.132, 3.526, 7.215], [1.542, 6.254, 7.237], [3.088, 3.537, 7.257], [-3.106, 3.537, 7.35], [6.127, 5.319, 7.744], [3.085, 5.345, 7.812], [-1.499, 2.639, 7.822], [0.019, 5.323, 7.844], [-4.66, 2.648, 7.889], [1.555, 2.637, 7.897], [-3.058, 5.343, 7.947], [-0.054, 0.174, 9.601], [3.359, 5.241, 9.652], [-1.235, 2.388, 9.657], [0.153, 5.54, 9.692], [1.496, 2.237, 9.782], [-3.186, 5.79, 9.831], [-5.385, 2.551, 9.865], [-3.294, 2.45, 10.713], [0.031, 3.708, 10.963], [-1.311, 6.525, 11.073], [1.865, 5.776, 11.191], [-4.397, 4.453, 11.256], [-2.083, 4.524, 12.104], [1.954, 3.527, 12.247], [-1.229, 0.665, 12.257], [-5.474, 2.29, 12.237], [-3.018, 2.397, 12.976], [4.247, 3.733, 12.997], [0.157, 5.237, 13.032], [0.996, 1.414, 13.226], [-0.621, 3.017, 13.738], [2.543, 5.571, 13.785], [-4.376, 4.32, 13.864], [-1.311, 7.017, 13.85], [-1.323, 0.792, 14.748], [-5.17, 2.08, 14.683], [1.712, 3.436, 14.793], [-2.069, 4.78, 14.696], [0.982, 1.224, 15.589], [-2.877, 2.544, 15.473], [4.076, 3.869, 15.476], [0.214, 5.218, 15.511], [2.547, 5.611, 16.29], [-1.29, 7.007, 16.357], [-0.604, 3.031, 16.316], [-4.381, 4.331, 16.364], [-1.308, 0.773, 17.212], [-5.136, 2.082, 17.205], [1.732, 3.424, 17.224], [-2.084, 4.791, 17.217], [0.229, 5.195, 17.992], [4.027, 3.872, 17.957], [-2.833, 2.562, 17.922], [1.017, 1.182, 18.036], [2.532, 5.661, 18.841], [-1.325, 6.968, 18.81], [-0.544, 2.998, 18.856], [-4.389, 4.326, 18.868], [-2.105, 4.785, 19.779], [1.746, 3.44, 19.717], [-5.168, 2.094, 19.772], [-1.282, 0.784, 19.719]]}}], "notes_on_the_results": {"notes": ["the search could add or remove atoms at the chemical potentials given, as if from a reservoir, and the interface energy includes what that gained; had the two crystals been their only source, with pure elements left over, the same cells would give 2.47 J/m², or less if those elements reacted in turn"]}, "run_times": ["structure search with the learned potential PET-MAD (181 atoms): 1,181 s on 16 vCPUs (AMD EPYC).", "r²SCAN relaxation in our DFT code (181 atoms): 94 s on 16 vCPUs (AMD EPYC).", "r²SCAN single point in our DFT code (181 atoms): 747 s on 16 vCPUs (AMD EPYC)."]}